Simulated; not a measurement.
{"subject": "Diffusion of one Ni adatom on bare CoSi₂(111), ending in a Si–Co–Si trilayer", "series": ["Adatoms on bare CoSi₂(111), ending in a Si–Co–Si trilayer, in which the adatom changes", "Ni adatoms on bare faces of compounds and semiconductors, in which the substrate changes"], "substrate": "The cell has Co₂₇Si₅₄ and one adatom, in 11.26 × 11.26 Å at 120°, and is 23.1 Å high. The slab was cut from the bulk crystal, with 3 Si–Co–Si trilayers. The lowest is held at the bulk's places. Its lattice constants are r²SCAN+rVV10's. The clean slab was relaxed in each semilocal method, also from one random shake, which found nothing lower by over 0.02 eV.", "method": {"r²SCAN+rVV10": "Plane-wave PAW in the DFT code, with a cutoff of 510 eV (the middle of a smooth one), 3 × 3 k-points centred on Γ, Gaussian smearing of 0.15 eV extrapolated to zero, and a dipole correction. Spin is collinear, with a free moment. Each site and saddle is converged to 0.03 eV/Å on DFT's own forces, and each saddle's DFT curvature along its path is negative or nearly zero, unless a doubt says otherwise. Forces had an SCF tolerance of 1e-6 eV an atom, which is looser than the default. Each energy had the default, and the program's search for lower electronic states.", "rev-vdW-DF2": "Converged in the same way in the same cell, with a cutoff of 420 eV. Its points began at r²SCAN+rVV10's, and it had no search of its own for other sites or paths.", "RPBE": "Converged in the same way in the same cell, with a cutoff of 420 eV. Its points began at r²SCAN+rVV10's, and it had no search of its own for other sites or paths.", "search": "The learned potential PET-OMat-S v1.0.0, corrected to this case's 14 r²SCAN+rVV10 points, proposed the structures. From 7 unlike places it found 2 sites and traced 2 paths between sites. Exchange with the surface's atoms isn't covered. Every energy here is DFT's, but which sites a saddle joins, and the stability of each point in other directions, rest on that corrected potential.", "left_out": "The energies have no zero-point or thermal part, and no spin–orbit coupling. The cell is neutral, and the surface has no defects but those named."}, "known_errors": ["Against 87 measured barriers on flat faces, mostly of metals, r²SCAN+rVV10's median error is 26% (0.08 eV), more often too high than too low, which misses our mark of 20%. Between cases that share an adatom or a substrate and differ by over 0.1 eV, it has the right order in 169 of 186 pairs, with a mean error of 47% of the mean difference. The measurements have errors too, and those of different laboratories sometimes differ severalfold. Only 9 of them aren't on metals (Ge(001), Si(001), TiO2(110), graphene), and there the median error is 31% (0.09 eV), or 26% in PBEsol.", "Against 26 measured adsorption energies of metal atoms, nearly all on metals, r²SCAN+rVV10's median error is 26% (0.53 eV; always guessing the measured median gives 15%), and it binds too strongly in 21. That misses our mark of 10%.", "A harder search from other starts, begun on another potential, was made for 19 random cases of this sort (4 slower ones, on the less symmetric faces above all, had not ended, and may do worse). It changed 1 of 18 barriers by over 0.03 eV (+0.12 eV), and 3 more had a value in only one of the searches. Rearranged structures are only met by chance, and it met one over 0.1 eV below the usual search's lowest in 4 of those cases. In one its lowest site was 0.1 eV (3%) lower.", "Thicker or wider slabs of this sort weren't tried with an adatom."], "meanings": "An adsorption energy is from the clean slab and the free atom, and is negative where the atom binds. A barrier for hopping is the highest saddle on the lowest route that was found from the adatom's lowest site to a copy of it, less that site's energy. A structure counts as rearranged, and not as a site, if an atom of the slab has left its place, or if the adatom lies over 2 Å below where it would touch the slab from above (by covalent radii).", "doubts": ["Some of these results are doubtful; see the notes after them."], "energies_eV": {"barrier for hopping, in the easiest direction": {"r²SCAN+rVV10": 1.882, "rev-vdW-DF2": 1.651, "RPBE": 1.602}, "adsorption energy": {"r²SCAN+rVV10": -5.747, "rev-vdW-DF2": -5.643, "RPBE": -5.018}}, "agreement_between_methods": ["The barrier for hopping spans 0.280 eV among these 3 methods, or 16% of their mean size.", "The adsorption energy spans 0.729 eV among these 3 methods, or 13% of their mean size.", "They agree on the sign of each energy that more than one of them gives."], "rates_per_second": {"about": "At 25, 100, 250 and 400 °C, for crossing one copy of that saddle from the site that its barrier counts from, by transition-state theory with no tunnelling or recrossing. Every method takes r²SCAN+rVV10's prefactors, which treat the adatom alone, on a held slab, as a quantum harmonic oscillator. The prefactors haven't been checked against measurements, and an error of 0.1 eV in a barrier changes a rate 49-fold at 25 °C and 5.6-fold at 400 °C.", "hopping, in the easiest direction": {"prefactor": "1.5e13, 1.4e13, 1.4e13, 1.4e13 (from vibrations of 6.5, 6.5 and 6.6 THz at the site, and 3.1 and 6.7 THz across the saddle)", "r²SCAN+rVV10": "2.2e-19, 5.4e-13, 1.0e-5, 1.1e-1", "rev-vdW-DF2": "1.8e-15, 7.1e-10, 1.7e-3, 5.9e0", "RPBE": "1.2e-14, 3.3e-9, 5.1e-3, 1.4e1", "fastest_over_slowest": "5.4e4, 6.0e3, 5.0e2, 1.2e2"}}, "routes_in_r²SCAN+rVV10": {"barrier for hopping, in the easiest direction": "Routes of this height span the whole plane. On the corrected potential one of them has 2 moves, of 2.3 and 2.3 Å, and advances by (1.9, 3.2) Å."}, "sites_and_saddles_in_r²SCAN+rVV10": {"lowest site": {"nearest_neighbours_A": "1 Si at 2.21, 3 Si at 2.29, 3 Co at 2.48", "height_over_the_clean_slab's_outermost_atom_A": 0.61, "most_displaced_atom_of_the_slab": "Si, by 0.17 Å", "adatom's_Bader_charge_e": -0.29, "adatom's_Hirshfeld_moment_muB": 0.0, "change_in_the_work_function_eV": -0.09, "atoms_around_the_adatom_A": "Ni 0.00 0.00 0.00; Si 0.00 0.00 -2.21; Si 1.94 1.12 -0.46; Si 0.00 -2.24 -0.46; Si -1.94 1.12 -0.46; Co 1.86 -1.07 -1.24; Co 0.00 2.14 -1.24; Co -1.86 -1.07 -1.24; Si 1.89 -1.09 -3.56; Si 0.00 2.18 -3.56; Si -1.89 -1.09 -3.56"}, "saddle of the hop": {"energy_over_the_lowest_site_eV": 1.882, "nearest_neighbours_A": "1 Co at 2.18, 2 Si at 2.38", "height_over_the_clean_slab's_outermost_atom_A": 1.37, "most_displaced_atom_of_the_slab": "Co, by 0.10 Å", "adatom's_Bader_charge_e": 0.06, "adatom's_Hirshfeld_moment_muB": 0.78, "cell's_moment_muB": 1.46, "change_in_the_work_function_eV": -0.48, "adatom's_rough_share_of_the_motion_along_the_path": 0.85, "atoms_around_the_adatom_A": "Ni 0.00 0.00 0.00; Co -0.40 -0.23 -2.13; Si 1.51 -1.29 -1.31; Si -0.36 1.96 -1.31; Si -2.26 -1.30 -1.33; Si 1.50 0.87 -2.87; Si -0.38 -2.39 -2.87; Si -2.26 0.87 -2.87; Co 3.36 -0.21 -2.03; Co 1.50 3.02 -2.03; Si 3.40 1.96 -1.38"}, "other site 1": {"energy_over_the_lowest_site_eV": 1.837, "nearest_neighbours_A": "1 Co at 2.20, 3 Si at 2.45", "height_over_the_clean_slab's_outermost_atom_A": 1.31, "most_displaced_atom_of_the_slab": "Co, by 0.21 Å", "adatom's_Bader_charge_e": -0.02, "adatom's_Hirshfeld_moment_muB": 0.15, "cell's_moment_muB": 0.43, "change_in_the_work_function_eV": -0.44, "atoms_around_the_adatom_A": "Ni 0.00 0.00 0.00; Co 0.00 0.00 -2.20; Si 0.00 2.11 -1.24; Si 1.83 -1.06 -1.24; Si -1.83 -1.06 -1.24; Si 1.89 1.09 -2.82; Si -1.89 1.09 -2.82; Si 0.00 -2.19 -2.82"}}, "clean_surface": {"work_function_eV": {"r²SCAN+rVV10": 5.36, "rev-vdW-DF2": 5.28, "RPBE": 5.04}}, "free_atom": {"moment_muB": {"r²SCAN+rVV10": 2.0, "rev-vdW-DF2": 2.0, "RPBE": 2.0}}, "notes_on_the_results": {"doubts": ["For the free atom, the program warned in rev-vdW-DF2 of unfinished search."]}, "run_times": ["r²SCAN+rVV10 relaxation of a clean slab (81 atoms): 831 s on 16 vCPUs (AMD EPYC).", "search for sites and paths on the learned potential PET-OMat-S v1.0.0 (82 atoms): 56 s on 8 vCPUs (Intel Xeon).", "r²SCAN+rVV10 single points that steer the search in the DFT code, 4 runs (82 atoms): 12 to 21 s each on one H100.", "search for sites and paths on the learned potential PET-OMat-S v1.0.0, corrected to the DFT points so far, 2 runs (82 atoms): 182 to 185 s each on 8 vCPUs (AMD EPYC).", "r²SCAN+rVV10 points that settle a minimum, and its search for lower states, in the DFT code, 2 runs (82 atoms): 39 to 45 s each on one H100.", "r²SCAN+rVV10 points that settle a saddle, and its search for lower states, in the DFT code (82 atoms): 60 s on one H100.", "r²SCAN+rVV10 single point of a clean slab, with the search for lower states, in the DFT code (81 atoms): 349 s on 16 vCPUs (AMD EPYC).", "r²SCAN+rVV10 states of a free atom in the DFT code (1 atoms): 150 s on 8 vCPUs (AMD EPYC).", "r²SCAN+rVV10 single points for the adatom's vibrations in the DFT code, 2 runs (82 atoms): 31 to 67 s each on one H100.", "rev-vdW-DF2 relaxation of a clean slab, 2 runs (81 atoms): 42 to 301 s each on 16 vCPUs (AMD EPYC).", "rev-vdW-DF2 single point of a clean slab, with the search for lower states, in the DFT code (81 atoms): 312 s on 16 vCPUs (AMD EPYC).", "rev-vdW-DF2 states of a free atom in the DFT code (1 atoms): 288 s on 8 vCPUs (AMD EPYC).", "rev-vdW-DF2 points that settle a minimum, and its search for lower states, in the DFT code (82 atoms): 27 s on one H100.", "rev-vdW-DF2 points that settle a saddle, and its search for lower states, in the DFT code (82 atoms): 66 s on one H100.", "RPBE relaxation of a clean slab, 2 runs (81 atoms): 31 to 265 s each on 16 vCPUs (AMD EPYC, Intel Xeon).", "RPBE single point of a clean slab, with the search for lower states, in the DFT code (81 atoms): 216 s on 16 vCPUs (AMD EPYC).", "RPBE states of a free atom in the DFT code (1 atoms): 18 s on 8 vCPUs (AMD EPYC).", "RPBE points that settle a minimum, and its search for lower states, in the DFT code (82 atoms): 30 s on one H100.", "RPBE points that settle a saddle, and its search for lower states, in the DFT code (82 atoms): 55 s on one H100."]}